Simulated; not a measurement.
{"formula": "Pu3Br7F", "space_group": "Cm", "property": "altermagnetism and spin splitting", "method": {"name": "r²SCAN+rVV10", "program": "dft", "known_error": "Its classing of a given order agreed with a second analysis for all 137 antiferromagnets in our tests, so it is as sure as the calculated order and structure."}, "notes": ["These values belong to the calculated collinear order, which may well not be the real one, and another order would have others.", "The values leave out spin–orbit coupling.", "The remaining notes are on the crystal's structure and ground state.", "A partly filled 5f shell has several states in r²SCAN, and a calculation can end in one that is up to 0.1 eV per atom above the lowest, with another gap and another ranking of the magnetic orders. In our tests, r²SCAN's volumes for metals with moments on plutonium ran from 6% too small to 10% too large.", "The moments on plutonium are the spins alone, without the orbital moment, which opposes the spin and is usually as large or larger. The real moments on plutonium, and their order, may be quite different, and in many such metals they vanish. With five 5f electrons plutonium's real moment is about 1 μB at most, and with six it is zero, so a larger spin here doesn't mean a larger real moment.", "Without a U, r²SCAN+rVV10 can turn an insulating oxide or halide with moments into a metal.", "r²SCAN+rVV10 can give a metal moments that are too large, or that the real one lacks, and can choose the wrong order."], "caution": "The crystal's structure or ground state is in some doubt; see the notes after the results.", "values": {"is_altermagnet": false, "largest_spin_moment_within_a_sphere_μB": 4.75}, "structure": {"cell": {"a": 12.538, "b": 8.308, "c": 9.51, "beta": 130.42}, "sites": [["Pu", "2a", 0, 0, 0], ["Pu", "4b", 0.246, 0.2411, 0.4804], ["Br", "2a", 0.2072, 0, 0.6606], ["Br", "2a", 0.7017, 0, 0.6556], ["Br", "2a", 0.7853, 0, 0.3156], ["Br", "4b", 0.0375, 0.2424, 0.8164], ["Br", "4b", 0.4494, 0.2495, 0.1623], ["F", "2a", 0.22, 0, 0.3156]], "relaxed_in": "r²SCAN+rVV10", "starting_structure": "a calculated one from the Alexandria database"}, "ground_state": {"method": "r²SCAN+rVV10", "program": "dft", "energy_above_hull_meV_per_atom": 116, "magnetic_order": "antiferromagnetic", "kind_of_order_is_decided_in_this_method": false}, "notes_on_the_results": {"notes": ["In the calculated order, spins are parallel out to 4.33 Å, and opposed in all of the Pu2–Pu2 pairs at 6.27 Å and in none of the Pu1–Pu2 pairs at 7.21 Å. An element's sites are numbered as they come in the structure. The real crystal's pattern can be another.", "It isn't an altermagnet, since a translation takes one spin's atoms to the other's, which makes the two spins' bands the same at every k-point. None of the orders that were searched is one.", "The remaining notes are on the crystal's structure and ground state.", "The magnetic order is undecided, since the lowest states are too close to rank with confidence.", "The ground state's Fermi level lies less than 0.1 eV above a gap of about 0.4 eV, with 2 electrons between them for every 22 atoms. Spin–orbit coupling, which is left out, splits the 5f bands of plutonium, and DFT can miss strong correlation in them, so the real states at the Fermi level may be quite different."]}}